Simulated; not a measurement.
{"series": "Responses to fields and strains: HfO2 with 3 X on cation sites and 3 V on cation sites, in a cell of 32 formula units, stress-free", "what_changes": "the element X", "about": "These values are gathered from the members' own records, and the series may have further members that aren't given here. A pair of members is compared in the methods that have both. The methods disagree on it if two put it in opposite orders, each by more than any stated margin, and it's otherwise too close to tell if one is within that margin. Signs are counted likewise. A percentage is null where the mean size is within the margin. Agreement between methods doesn't show that they're right.", "quantities": [{"quantity": "the polar phase's mean static permittivity", "methods_and_checks": ["DFT, for one domain at 0 K, from structures that the learned potential PET-MAD proposed. Each functional has its own relaxations. Against measurements, the static permittivity of stress-free cells in r²SCAN+rVV10 had errors of −31 to +145% (8 values) in HfO2 and its alloys and −11 to +27% (6 values) in ZrO2 and its alloys."], "members": [{"member": "Al", "note": "Its own record lists a doubt. The polar phase's ions don't respond linearly to fields of ±1 MV/cm in r²SCAN+rVV10, so its linear values may hold only for much smaller ones.", "r²SCAN+rVV10": 35.9, "PBEsol": 38.4, "LDA": 31.2}, {"member": "Ga", "r²SCAN+rVV10": 30.0, "PBEsol": 31.3, "LDA": 30.9}, {"member": "Sc", "r²SCAN+rVV10": 29.6, "r²SCAN": 28.4, "PBEsol": 30.0, "LDA": 32.1, "HSE06": 26.7}, {"member": "Y", "note": "In r²SCAN and HSE06 the polar cell lies 28 to 32% of the way from the pure phase to the tetragonal phase, so its piezoelectric constants can be far from an undistorted one's. In r²SCAN+rVV10, r²SCAN and PBEsol the polar cell would deform if it were wholly free, so its permittivity is only that of a held cell. The polar phase's ions don't respond linearly to fields of ±1 MV/cm in r²SCAN+rVV10, so its linear values may hold only for much smaller ones.", "r²SCAN": 31.7, "PBEsol": 116.1, "LDA": 32.5, "HSE06": 28.8}, {"member": "La", "note": "In r²SCAN+rVV10 and PBEsol the polar cell lies 25% of the way from the pure phase to the tetragonal phase, so its piezoelectric constants can be far from an undistorted one's.", "r²SCAN+rVV10": 29.2, "PBEsol": 30.7, "LDA": 29.3}]}, {"quantity": "the polar phase's e33, in C/m²", "methods_and_checks": ["DFT, for one domain at 0 K, from structures that the learned potential PET-MAD proposed. Each functional has its own relaxations. Signs are for an axis along the polarisation, as counted from the fluorite structure. This quantity wasn't checked against measurements in HfO2 or ZrO2."], "members": [{"member": "Al", "note": "Its own record lists a doubt. The polar phase's ions don't respond linearly to fields of ±1 MV/cm in r²SCAN+rVV10, so its linear values may hold only for much smaller ones.", "r²SCAN+rVV10": -1.44, "PBEsol": -0.11, "LDA": -1.5}, {"member": "Ga", "r²SCAN+rVV10": -1.51, "r²SCAN": -2.71, "PBEsol": -1.43, "LDA": -1.75}, {"member": "Sc", "r²SCAN+rVV10": -1.85, "r²SCAN": -0.87, "PBEsol": -1.5, "LDA": -1.33, "HSE06": -0.7}, {"member": "Y", "note": "No value in r²SCAN+rVV10. It's unstable against some strain, so nothing that rests on its stiffness is given. In r²SCAN and HSE06 the polar cell lies 28 to 32% of the way from the pure phase to the tetragonal phase, so its piezoelectric constants can be far from an undistorted one's. In r²SCAN+rVV10, r²SCAN and PBEsol the polar cell would deform if it were wholly free. The polar phase's ions don't respond linearly to fields of ±1 MV/cm in r²SCAN+rVV10, so its linear values may hold only for much smaller ones.", "LDA": -1.6, "HSE06": -1.84}, {"member": "La", "note": "In r²SCAN+rVV10 and PBEsol the polar cell lies 25% of the way from the pure phase to the tetragonal phase, so its piezoelectric constants can be far from an undistorted one's.", "r²SCAN+rVV10": -2.35, "PBEsol": -2.23, "LDA": -2.68}], "agreement": {"margin": 0.015, "all methods": {"on_each_member's_sign": {"agree": 5, "disagree": 0}, "on_each_pair's_order": {"agree": 5, "disagree": 2}}, "r²SCAN+rVV10 against LDA": {"on_each_member's_sign": {"agree": 4, "disagree": 0}, "on_each_pair's_order": {"agree": 4, "disagree": 2}, "mean_difference": 0.0275, "mean_absolute_difference_as_percent_of_the_mean_size": 15.8, "mean_absolute_difference_in_changes_between_members_as_percent_of_their_mean_size": 63.5}, "PBEsol against LDA": {"on_each_member's_sign": {"agree": 4, "disagree": 0}, "on_each_pair's_order": {"agree": 4, "disagree": 2}, "mean_difference": 0.498, "mean_absolute_difference_as_percent_of_the_mean_size": 32.1, "mean_absolute_difference_in_changes_between_members_as_percent_of_their_mean_size": 111.9}, "r²SCAN against LDA": {"on_each_member's_sign": {"agree": 2, "disagree": 0}, "on_each_pair's_order": {"agree": 1, "disagree": 0}, "mean_difference": -0.25, "mean_absolute_difference_as_percent_of_the_mean_size": 46.1, "mean_absolute_difference_in_changes_between_members_as_percent_of_their_mean_size": 338.1}, "HSE06 against LDA": {"on_each_member's_sign": {"agree": 2, "disagree": 0}, "on_each_pair's_order": {"agree": 1, "disagree": 0}, "mean_difference": 0.195, "mean_absolute_difference_as_percent_of_the_mean_size": 29.7, "mean_absolute_difference_in_changes_between_members_as_percent_of_their_mean_size": 322.2}}}, {"quantity": "the polar phase's d33 with its plane clamped, in pm/V", "methods_and_checks": ["DFT, for one domain at 0 K, from structures that the learned potential PET-MAD proposed. Each functional has its own relaxations. Signs are for an axis along the polarisation, as counted from the fluorite structure. This quantity wasn't checked against measurements in HfO2 or ZrO2."], "members": [{"member": "Al", "note": "Its own record lists a doubt. The polar phase's ions don't respond linearly to fields of ±1 MV/cm in r²SCAN+rVV10, so its linear values may hold only for much smaller ones.", "r²SCAN+rVV10": -3.38, "PBEsol": 0.65, "LDA": -4.58}, {"member": "Ga", "note": "Its own record lists a doubt. The polar phase's softest strain has a modulus of 40 GPa in r²SCAN+rVV10, 6 GPa in r²SCAN, 33 GPa in PBEsol and 38 GPa in LDA, so the constants d that involve it are uncertain.", "r²SCAN+rVV10": -4.07, "r²SCAN": -10.09, "PBEsol": -4.16, "LDA": -5.32}, {"member": "Sc", "note": "Its own record lists a doubt. The polar phase's softest strain has a modulus of 23 GPa in r²SCAN+rVV10, 39 GPa in r²SCAN, 22 GPa in PBEsol, 32 GPa in LDA and 38 GPa in HSE06, so the constants d that involve it are uncertain.", "r²SCAN+rVV10": -5.58, "r²SCAN": -2.4, "PBEsol": -4.54, "LDA": -3.55, "HSE06": -1.93}, {"member": "Y", "note": "No value in r²SCAN+rVV10. It's unstable against some strain, so nothing that rests on its stiffness is given. In r²SCAN and HSE06 the polar cell lies 28 to 32% of the way from the pure phase to the tetragonal phase, so its piezoelectric constants can be far from an undistorted one's. In r²SCAN+rVV10, r²SCAN and PBEsol the polar cell would deform if it were wholly free. The polar phase's softest strain has a modulus of 40 GPa in LDA and 5 GPa in HSE06, so the constants d that involve it are uncertain. The polar phase's ions don't respond linearly to fields of ±1 MV/cm in r²SCAN+rVV10, so its linear values may hold only for much smaller ones.", "LDA": -4.35, "HSE06": -14.33}, {"member": "La", "note": "In r²SCAN+rVV10 and PBEsol the polar cell lies 25% of the way from the pure phase to the tetragonal phase, so its piezoelectric constants can be far from an undistorted one's.", "r²SCAN+rVV10": -9.85, "PBEsol": -10.27, "LDA": -9.02}], "agreement": {"margin": 0.05, "all methods": {"on_each_member's_sign": {"agree": 4, "disagree": 1}, "on_each_pair's_order": {"agree": 5, "disagree": 2}}, "r²SCAN+rVV10 against LDA": {"on_each_member's_sign": {"agree": 4, "disagree": 0}, "on_each_pair's_order": {"agree": 4, "disagree": 2}, "mean_difference": -0.103, "mean_absolute_difference_as_percent_of_the_mean_size": 23.6, "mean_absolute_difference_in_changes_between_members_as_percent_of_their_mean_size": 69.2}, "PBEsol against LDA": {"on_each_member's_sign": {"agree": 3, "disagree": 1}, "on_each_pair's_order": {"agree": 4, "disagree": 2}, "mean_difference": 1.04, "mean_absolute_difference_as_percent_of_the_mean_size": 38.4, "mean_absolute_difference_in_changes_between_members_as_percent_of_their_mean_size": 125.9}, "r²SCAN against LDA": {"on_each_member's_sign": {"agree": 2, "disagree": 0}, "on_each_pair's_order": {"agree": 1, "disagree": 0}, "mean_difference": -1.81, "mean_absolute_difference_as_percent_of_the_mean_size": 66.7, "mean_absolute_difference_in_changes_between_members_as_percent_of_their_mean_size": 334.5}, "HSE06 against LDA": {"on_each_member's_sign": {"agree": 2, "disagree": 0}, "on_each_pair's_order": {"agree": 1, "disagree": 0}, "mean_difference": -4.18, "mean_absolute_difference_as_percent_of_the_mean_size": 146.8, "mean_absolute_difference_in_changes_between_members_as_percent_of_their_mean_size": 1450.0}}}, {"quantity": "the tetragonal phase's mean static permittivity", "methods_and_checks": ["DFT, for one domain at 0 K, from structures that the learned potential PET-MAD proposed. Each functional has its own relaxations. Against measurements, the static permittivity of stress-free cells in r²SCAN+rVV10 had errors of −31 to +145% (8 values) in HfO2 and its alloys and −11 to +27% (6 values) in ZrO2 and its alloys."], "members": [{"member": "Al", "note": "In every method the tetragonal cell has distorted with the cell's own period, and only 23 to 38% of the Hf and Zr that could have eight bonds keep them. That can halve its permittivity.", "r²SCAN+rVV10": 28.2, "r²SCAN": 26.7, "PBEsol": 28.0, "LDA": 27.9, "HSE06": 25.4}, {"member": "Ga", "note": "In every method the tetragonal cell has distorted with the cell's own period, and only 23 to 38% of the Hf and Zr that could have eight bonds keep them. That can halve its permittivity.", "r²SCAN+rVV10": 28.2, "r²SCAN": 27.5, "PBEsol": 28.9, "LDA": 30.4, "HSE06": 25.9}, {"member": "Sc", "note": "In every method the tetragonal cell has distorted with the cell's own period, and only 54 to 69% of the Hf and Zr that could have eight bonds keep them. That can halve its permittivity. In r²SCAN+rVV10 the tetragonal cell would deform if it were wholly free, so its permittivity is only that of a held cell. The other methods weren't tested for that. The tetragonal phase's ions don't respond linearly to fields of ±1 MV/cm in r²SCAN+rVV10, so its linear values may hold only for much smaller ones.", "PBEsol": 44.9, "LDA": 43.3, "HSE06": 38.7}, {"member": "Y", "note": "In r²SCAN+rVV10, r²SCAN, PBEsol and HSE06 the tetragonal cell has distorted with the cell's own period, and only 58 to 77% of the Hf and Zr that could have eight bonds keep them. That can halve its permittivity. In r²SCAN+rVV10 the tetragonal cell would deform if it were wholly free, so its permittivity is only that of a held cell. The other methods weren't tested for that.", "PBEsol": 38.7, "LDA": 36.1, "HSE06": 34.3}, {"member": "La", "note": "In every method the tetragonal cell has distorted with the cell's own period, and only 42 to 62% of the Hf and Zr that could have eight bonds keep them. That can halve its permittivity.", "r²SCAN+rVV10": 33.6, "r²SCAN": 33.5, "PBEsol": 36.7, "LDA": 32.7, "HSE06": 31.8}]}, {"quantity": "the monoclinic phase's mean static permittivity", "methods_and_checks": ["DFT, for one domain at 0 K, from structures that the learned potential PET-MAD proposed. Each functional has its own relaxations. Against measurements, the static permittivity of stress-free cells in r²SCAN+rVV10 had errors of −31 to +145% (8 values) in HfO2 and its alloys and −11 to +27% (6 values) in ZrO2 and its alloys."], "members": [{"member": "Al", "r²SCAN+rVV10": 19.9, "r²SCAN": 20.1, "PBEsol": 20.9, "LDA": 20.6, "HSE06": 19.5}, {"member": "Ga", "r²SCAN+rVV10": 20.7, "r²SCAN": 20.9, "PBEsol": 21.7, "LDA": 21.2, "HSE06": 20.3}, {"member": "Sc", "r²SCAN+rVV10": 21.8, "r²SCAN": 21.7, "PBEsol": 26.6, "LDA": 22.0, "HSE06": 20.8}, {"member": "Y", "r²SCAN+rVV10": 21.5, "r²SCAN": 21.7, "PBEsol": 22.7, "LDA": 22.6, "HSE06": 20.9}, {"member": "La", "r²SCAN+rVV10": 23.7, "r²SCAN": 23.8, "PBEsol": 24.1, "LDA": 23.9, "HSE06": 22.7}], "agreement": {"margin": 0.2, "all methods": {"on_each_member's_sign": {"agree": 5, "disagree": 0}, "on_each_pair's_order": {"agree": 8, "disagree": 2}}, "r²SCAN against r²SCAN+rVV10": {"on_each_member's_sign": {"agree": 5, "disagree": 0}, "on_each_pair's_order": {"agree": 9, "disagree": 0, "too_close_to_tell": 1}, "mean_difference": 0.12, "mean_absolute_difference_as_percent_of_the_mean_size": 0.7, "mean_absolute_difference_in_changes_between_members_as_percent_of_their_mean_size": 8.0}, "PBEsol against r²SCAN+rVV10": {"on_each_member's_sign": {"agree": 5, "disagree": 0}, "on_each_pair's_order": {"agree": 9, "disagree": 1}, "mean_difference": 1.68, "mean_absolute_difference_as_percent_of_the_mean_size": 7.8, "mean_absolute_difference_in_changes_between_members_as_percent_of_their_mean_size": 103.4}, "LDA against r²SCAN+rVV10": {"on_each_member's_sign": {"agree": 5, "disagree": 0}, "on_each_pair's_order": {"agree": 9, "disagree": 1}, "mean_difference": 0.54, "mean_absolute_difference_as_percent_of_the_mean_size": 2.5, "mean_absolute_difference_in_changes_between_members_as_percent_of_their_mean_size": 26.4}, "HSE06 against r²SCAN+rVV10": {"on_each_member's_sign": {"agree": 5, "disagree": 0}, "on_each_pair's_order": {"agree": 9, "disagree": 0, "too_close_to_tell": 1}, "mean_difference": -0.68, "mean_absolute_difference_as_percent_of_the_mean_size": 3.2, "mean_absolute_difference_in_changes_between_members_as_percent_of_their_mean_size": 20.7}}}]}